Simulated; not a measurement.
{"formula": "Ca5Ga6O14", "space_group": "Cmc2_1", "property": "point defect", "of": {"defect": "Mn on Ga's site", "site": ["Ga", "8b", 0.1437, 0.1453, 0.7371]}, "method": {"name": "HSE06 supercell at one k-point, with the atoms held where r²SCAN left them after a search in PBEsol, and corrected for its size", "program": "VASP 6.6.1, with our DFT code for the band gap and the permittivities, and pydefect 0.10.1 for the correction", "known_error": "Twelve levels of V to Ni in five semiconductors, none an oxide or halide, lay 0.2 eV too near the valence band on average and up to 0.75."}, "notes": ["Where Mn has a partly filled d or f shell, its levels are less sure, since its structures and spins are r²SCAN's, and a hybrid too can misplace such a shell.", "Only the nearest neighbours are listed, so longer bonds may be left out.", "The remaining notes are on the crystal's structure and ground state.", "The gap in r²SCAN is typically 20 to 30% too narrow, by our tests."], "caution": "Some of these results are doubtful; see the notes after them.", "values": {"host_band_gap_eV": 4.91, "stable_charges": [2, 1, 0, -1], "transition_levels": [{"charges": "+2/+1", "above_valence_band_eV": 1.12, "below_conduction_band_eV": 3.79}, {"charges": "+1/0", "above_valence_band_eV": 1.94, "below_conduction_band_eV": 2.97}, {"charges": "0/-1", "above_valence_band_eV": 3.39, "below_conduction_band_eV": 1.52}]}, "structure": {"cell": {"a": 11.49, "b": 11.269, "c": 10.473}, "sites": [["Ca", "4a", 0, 0.0268, 0], ["Ca", "8b", 0.1427, 0.316, 0.0452], ["Ca", "8b", 0.1586, 0.3999, 0.4974], ["Ga", "4a", 0, 0.1997, 0.3049], ["Ga", "4a", 0, 0.4997, 0.2799], ["Ga", "8b", 0.1437, 0.1453, 0.7371], ["Ga", "8b", 0.244, 0.097, 0.2687], ["O", "4a", 0, 0.1129, 0.6723], ["O", "4a", 0, 0.2005, 0.1314], ["O", "4a", 0, 0.3534, 0.3672], ["O", "4a", 0, 0.4884, 0.1082], ["O", "8b", 0.1253, 0.1245, 0.3794], ["O", "8b", 0.1263, 0.4342, 0.8665], ["O", "8b", 0.1608, 0.1494, 0.9096], ["O", "8b", 0.2138, 0.2781, 0.6626], ["O", "8b", 0.2346, 0.028, 0.654]], "relaxed_in": "r²SCAN", "starting_structure": "a calculated one from the Materials Project"}, "ground_state": {"method": "r²SCAN", "program": "our DFT code", "energy_above_hull_meV_per_atom": 2, "magnetic_order": "none"}, "notes_on_the_results": {"notes": ["Charges from +4 to −2 were calculated, in a supercell of 100 atoms whose images lie 11.3 Å apart. There, at one mean-value k-point, away from Γ, VASP relaxed 41 defect structures with PBEsol, and then, with r²SCAN, the best at each charge that the defect held. A relaxation stops, often at its first step in the second functional, once it is predicted to gain under 4 meV more in the first or 8 meV in the second, and that gain is counted. One that runs out of steps may have up to 50 meV left. The size correction (after Kumagai and Oba) uses a static permittivity of 7.8 to 11.8 by axis. Of three sites it is on the one that is lowest at a charge of +4, by 0.48 and 0.69 eV in PBEsol. Its other charges were started only there, and on another site its levels may differ. Of the four sites that Ga has, only three were calculated.", "VASP then ran HSE06 on four of the defect's structures and on the perfect cell, with the atoms held. Those are the states that were stable in r²SCAN or might become so, and the hybrid hasn't tested any other charge. The valence-band top is the perfect cell's highest level, moved by r²SCAN's step from its k-point to the true top, and the gap of 4.9 eV is HSE06's by our DFT code.", "As the Fermi level rises through the gap, the defect's charge goes from +2 to +1, then 0, then −1. (+2/+1) lies 1.12 eV above the valence-band top and 3.79 eV below the conduction-band bottom. (+1/0) lies 1.94 eV above the valence-band top and 2.97 eV below the conduction-band bottom. (0/−1) lies 3.39 eV above the valence-band top and 1.52 eV below the conduction-band bottom.", "Counting from the valence-band top, the study from r²SCAN's energies, in the same gap, has (+2/+1) at 1.60 eV; (+1/0) at 2.37 eV; (0/−1) at 3.73 eV.", "At a charge of +2, with two unpaired electrons and 94% of the atoms' spin on one Mn, it has 4 O at 1.65 to 1.74 Å, where Ga had 4 O at 1.82 to 1.90 Å. At a charge of +1, with three unpaired electrons and 96% of the atoms' spin on one Mn, it has 4 O at 1.72 to 1.83 Å, where Ga had 4 O at 1.82 to 1.90 Å. At a charge of 0, with four unpaired electrons and 95% of the atoms' spin on one Mn, it has 4 O at 1.83 to 1.96 Å, where Ga had 4 O at 1.82 to 1.90 Å. At a charge of −1, with five unpaired electrons and 95% of the atoms' spin on one Mn, it has 4 O at 1.95 to 2.11 Å, where Ga had 4 O at 1.82 to 1.90 Å.", "HSE06 often makes so wide a gap too narrow, by a few tenths of an eV or, in the widest, by over 2 eV, so levels may lie further from one edge or both than is given, and one just inside the true gap may be missed."]}, "run_times": {"this_property": ["Our DFT code, r²SCAN single point (50 atoms, 16 k-points): 30 s on 4 vCPUs (AMD EPYC).", "Our DFT code, HSE06 single point with band energies (50 atoms, 8 k-points, bands at 1 k-point): 5.7 min on 16 vCPUs (AMD EPYC).", "Our DFT code, r²SCAN single point with band energies (50 atoms, 32 k-points, bands at 4 k-points): 14 s on 16 vCPUs (AMD EPYC).", "Our DFT code, r²SCAN DFPT Γ-point phonons, permittivity and Born charges with their ground state (50 atoms, 16 k-points, further k-points of its own for the field's response): 5.0 min on 16 vCPUs (AMD EPYC).", "pydefect, finite-size charge corrections, 43 runs: 2 to 3 s each on 4 vCPUs, summing to 1.8 min.", "Its runs, timed or not, include those on the perfect crystal, and the semilocal search for the defect's structures."]}}